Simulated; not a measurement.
{"formula": "Sc4AsSe2", "space_group": "Cmcm", "property": "Bader charges", "method": {"name": "r²SCAN, with Bader's analysis of the density", "program": "our DFT code", "known_error": "In our tests on over 100 crystals, our DFT code's and VASP's mean charges of an element differed by 0.01 e in the median, and by about 0.3 e at most, in perchlorates, where our DFT code's match a calculation with all the electrons."}, "notes": ["Sites are numbered by element in the order of the structure's list, and are given only where an element's atoms differ by 0.05 e or more.", "A Bader charge is not an oxidation state: in a salt it's usually smaller, and in an alloy it also counts how the atoms share the space.", "Our own script averages the atoms' charges, and gives any maximum of the density on a bond between two like atoms of a non-metal or metalloid to those atoms.", "Electrons between the atoms, as in an electride, count as an atom's unless the density has a maximum there."], "values": {"mean_charges_e": {"Sc": 1.37, "As": -2.07, "Se": -1.71}, "charges_of_unlike_sites_e": {"Sc1": 1.49, "Sc2": 1.44, "Sc3": 1.28}, "mean_basin_volumes_Å3": {"Sc": 13.6, "As": 34.1, "Se": 29.1}}, "structure": {"cell": {"a": 3.766, "b": 12.347, "c": 12.634}, "sites": [["Sc", "4a", 0, 0, 0], ["Sc", "4c", 0, 0.4461, 0.25], ["Sc", "8f", 0, 0.2798, 0.6282], ["As", "4c", 0, 0.1022, 0.25], ["Se", "8f", 0, 0.361, 0.0628]], "relaxed_in": "r²SCAN", "starting_structure": "a calculated one from the Alexandria database"}, "ground_state": {"method": "r²SCAN", "program": "our DFT code", "energy_above_hull_meV_per_atom": 86, "magnetic_order": "none"}, "run_times": {"this_property": ["Our DFT code, r²SCAN single point with Bader charges (14 atoms, 324 k-points): 31 s on 16 vCPUs (AMD EPYC)."]}}